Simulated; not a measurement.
{"formula": "V5Ga4", "space_group": "I4/mmm", "property": "relaxed structure and formation energy", "method": {"name": "r²SCAN", "program": "dft", "known_error": "On magnetic metals in our tests, it missed measured formation enthalpies by 0.08 eV per atom and volumes by 2% on average. Its competing phases and elements may have used any of our builds. Put on one zero, their energies agreed within 0.13 meV per atom in nine of ten, but about one magnetic run in fifty ended in another state."}, "notes": ["A learned potential took the relaxation's first steps, and DFT finished it. No distortion of lower symmetry was looked for, except any that an order of spins or orbitals brings, so the crystal may be unstable against one.", "The hull is built from a list of measured and predicted phases of these elements, in the same method. Most of those were relaxed by a learned potential and then loosely by DFT, which in a few left the potential's cell as it was.", "In our tests the cohesive energies of 22 transition metals missed by 0.4 eV per atom on average, and a compound carries its elements' errors in proportion.", "The states at the Fermi level are averaged over about 0.1 eV.", "A label such as V1 counts that element's sites, in the structure's order.", "The formation energy is relative to bcc V and α-Ga."], "caution": "Some of these results are doubtful; see the notes after them.", "values": {"formation_energy_eV_per_atom": -0.191, "energy_above_hull_meV_per_atom": 105, "cohesive_energy_eV_per_atom": 4.05, "band_gap_eV": 0.0, "states_at_fermi_level_per_eV_per_atom": 0.46, "unenhanced_sommerfeld_coefficient_mJ_per_K2_per_mol_of_atoms": 1.09, "density_g_per_cm3": 7.02, "volume_Å3_per_atom": 14.02, "magnetic_order": "antiferromagnetic", "kind_of_order_is_decided_in_this_method": false, "net_moment_μB_per_formula_unit": 0.0, "dimensions_of_bonding": 3, "is_polar": false, "nearest_neighbours_Å": {"V–V": 2.55, "V–Ga": 2.58}, "neighbours": {"V1": "8 V at 2.70 Å and 4 Ga at 2.73 Å [cuboctahedron]", "V2": "6 V (2 at 2.55, 2 at 2.70 and 2 at 2.96 Å) and 6 Ga (4 at 2.58 and 2 at 2.82 Å) [cuboctahedron]", "Ga": "7 V (4 at 2.58, 1 at 2.73 and 2 at 2.82 Å) and 5 Ga (4 at 2.80 and 1 at 3.14 Å)"}, "lowest_mixture_of_other_formulas": [{"formula": "VGa", "space_group": "P4/mmm", "share_of_atoms": 0.778, "formation_energy_eV_per_atom": -0.301, "structure_is_by_analogy": true}, {"formula": "V3Ga", "space_group": "Fm-3m", "share_of_atoms": 0.222, "formation_energy_eV_per_atom": -0.278, "structure_is_from": "our own calculations"}], "energy_above_that_mixture_meV_per_atom": 105}, "structure": {"cell": {"a": 8.601, "c": 3.411}, "sites": [["V", "2a", 0, 0, 0], ["V", "8h", 0.3278, 0.3278, 0], ["Ga", "8i", 0.3177, 0, 0]], "relaxed_in": "r²SCAN", "before_relaxation": {"source": "a calculated one from the Alexandria database", "space_group": "I4/mmm", "cell": {"a": 8.658, "c": 3.424}, "sites": [["V", "2a", 0, 0, 0], ["V", "8h", 0.3282, 0.3282, 0], ["Ga", "8i", 0.3171, 0, 0]]}}, "notes_on_the_results": {"notes": ["Another structure of this formula, one built by analogy with a form of Nb₅Ga₄, in space group P6_3/mcm, lies 62 meV per atom below the crystal. That structure has a formation energy of −0.253 eV per atom and 14.3 Å³ per atom, and is listed with 18 atoms in its primitive cell. On its own mesh of k-points, that structure's gap is zero in r²SCAN.", "The magnetic order is undecided, since the lowest states are too close to rank with confidence. DFT often gives a metal weak moments that the real one lacks, so this one's may not be real."]}, "run_times": {"relaxation_and_ground_state": ["The learned potential PET-OMat, first guess at the structure, which DFT may not use (9 atoms): 9 s on 4 vCPUs (AMD EPYC).", "r²SCAN single point, 11 runs (9 atoms): from 8 s (81 k-points, spin-polarised) to 53 s (375 k-points, spin-polarised, light settings) on 4 vCPUs, summing to 4.5 min.", "r²SCAN single point, 5 runs (18 atoms, spin-polarised): from 9 s to 40 s (both of those: 192 k-points, light settings) on 16 vCPUs (Intel Xeon), summing to 2.0 min.", "r²SCAN relaxation, 3 runs: from 7 s (9 atoms, 375 k-points, 6 steps) to 48 s (18 atoms, 320 k-points, spin-polarised, 6 steps) on 16 vCPUs (Intel Xeon), summing to 63 s.", "r²SCAN single point with band energies (18 atoms, 320 k-points, bands at 118 k-points, spin-polarised): 35 s on 16 vCPUs (Intel Xeon).", "Together these used 77 vCPU-minutes."]}}